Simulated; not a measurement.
{"formula": "GaAs", "crystal": "GaAs", "space_group": "F-43m", "property": "how much a point defect lowers the lattice thermal conductivity", "of": {"defect": "Sb on As's site", "site": "4c (0.25, 0.25, 0.25)", "charge": 0, "unpaired_electrons": 0, "guest's_distance_from_that_site_in_r²SCAN_Å": 0.0, "masses_amu": {"Sb": 121.8, "As": 74.9}, "1e20_per_cm3_as_percent_of_the_atoms": 0.23}, "series": ["Defects on As's site in GaAs, at a charge of 0, as scatterers of heat", "Sb on As's site in GaAs, at each charge, as a scatterer of heat", "Sb on As's site in different crystals, at a charge of 0, as a scatterer of heat"], "method": {"programs": "VASP 6.6.1 for the forces, phono3py 4.13 for three-phonon scattering and the Boltzmann equation, FourPhonon 1.3 for four-phonon scattering, and our own scripts for the sum over the three lowest branches, isotope scattering (by Tamura's formula), relaxations, force constants and T-matrix", "steps": ["The defect's spin and starting structure were taken from a separate search of ours in VASP, among several structures. By that search's energies in r²SCAN, set against HSE06's band edges, this is its stable charge for Fermi levels from 0 to 1.36 eV above the valence-band top, in a gap of 1.36 eV.", "It was relaxed in r²SCAN in supercells of 64 and 216 sites, and from r²SCAN's structure in HSE06 and in PBEsol in 64, each at that method's own lattice constants. Since one k-point can distort a defect in the small supercell, r²SCAN relaxed it there with 4 symmetric ones, and the force that one alone then leaves was taken out of the other two methods' relaxations. Its distances and stretching constants are given for the large supercell in r²SCAN, and for the small one in the other two.", "In each of those, force constants were calculated for the guest and its first neighbours, and for any far-moved or spin-bearing atoms and their neighbours, by moves of ±0.02 Å, with symmetry used for equivalent atoms. In r²SCAN's small supercell that was done for the nearest 17 atoms, out to about the second neighbours, and every method takes the outer ones' part from there. HSE06 and PBEsol take the change from the small supercell to the large one from r²SCAN. Further out, to about 11 Å, the change in the force constants comes from the defect's strain and the pure crystal's third-order constants.", "Each phonon's rate of scattering is the T-matrix's, which holds to all orders for one defect in an endless crystal (after Mingo and others, 2010). It's averaged over the defect's orientations, multiplied by the concentration, and added to the phonon's other rates. A rate that is given for a frequency is a weighted mean over the phonons within about 12% of it, each scaled to it as the fourth power (or within about 20% and as the square, for the pure crystal's). So near a sharp resonance it can be far from the rate at that very frequency. Mass and bonds interfere, so their separate parts don't add up to the whole. A resonance here is a frequency at which one scattering channel's phase shift rises through an odd multiple of π/2, where that channel scatters as strongly as it can. It may be sharp or very broad, and is counted only if the shift goes on by at least 0.1π before it falls back. The shifts are found with the crystal's spectrum smoothed over about 0.2% of its highest frequency, so a resonance that needs a sharper feature of that spectrum, such as a flat band's edge, isn't counted. In 200 tests on coarser grids of frequencies and wavevectors, 96% gave the same result within 3%. In the others the lowest resonance moved by up to 60%, or was found on only one grid.", "The pure crystal was relaxed in each method, at 0 K and with no thermal expansion. HSE06's was relaxed in r²SCAN with the hybrid's change in the forces and stress added, as found in a supercell of 64 atoms.", "Its harmonic force constants come from moving each atom by ±0.02 Å, in r²SCAN in a supercell of 216 atoms. HSE06's and PBEsol's are those, plus the method's own difference from r²SCAN in 64 atoms. Each supercell has one k-point, away from Γ, and a cutoff of 420 eV. The host's Ga has its d shell in the PAW core. The dipoles' long-range part has VASP's Born charges in PBEsol, and the electronic permittivity in r²SCAN from our DFT code. It's multiplied by 1.01 in HSE06 and 0.88 in PBEsol, as fitted to their distant force constants.", "Its third- and fourth-order constants were fitted to the forces in small, randomly shaken supercells, in r²SCAN and in PBEsol. HSE06 has no fit of its own. It takes r²SCAN's, with the third order multiplied by 1.03, the ratio of the two methods' cubic forces in one shaken supercell.", "The conductivity is the lattice's alone, with three-phonon, four-phonon and natural isotope scattering, and is a mean over directions unless one is named. Relaxation times were summed over a mesh of 29,791 wavevectors, except in the three lowest branches, which our own script summed over 6,000 distinct ones that crowd towards Γ. There the three- and four-phonon rates are interpolated, with the three-phonon ones near Γ calculated on meshes two and four times as fine. For longer waves than were calculated, both are taken to fall as the square of the frequency. What the full solution of the Boltzmann equation adds to the relaxation times' result was taken from a mesh of 9,261 wavevectors, and the tunnelling between branches was added."], "known_error": "This method missed our pass mark against measurements at 300 K. For 11 impurities that give few free carriers, r²SCAN's added thermal resistivity is typically off by a factor of 1.6, either way, where the mark was 1.5. The worst three are off by 2.5 to 3, and the conductivity itself typically by 22%. Of 21 pairs of their samples that differ clearly, 15 are in the right order. A twelfth impurity gave no result. The change in the force constants is cut off beyond the nearest atoms, in every method alike. Against r²SCAN's own forces for a frozen sound wave, on ten dopants, that put the bonds' part of the scattering off by about 10% in the middle of the acoustic band, and by a typical factor of 1.5 (2.7 at worst) at the lowest frequencies tested, either way. Against published calculations of 12 defects, r²SCAN's added resistivity is within 40% for nine. For three shallow dopants it's about two to four times smaller than theirs, which we haven't explained."}, "results": {"r²SCAN": {"mean_conductivity_at_300_K_W_per_m_K": {"pure": 43.2, "1e17 per cm³": 43.1, "1e18 per cm³": 43.0, "1e19 per cm³": 42.0, "1e20 per cm³": 35.5, "1e21 per cm³": 20.5}, "defects_per_cm3_that_lower_it_by": {"a tenth": 4.6e+19, "half": 8.5e+20}, "with_1e20_defects_per_cm3": {"fall_at_300_K_percent": 18, "added_thermal_resistivity_at_300_K_m_K_per_kW": 5.0, "conductivity_at_300_K_with_part_of_the_scattering_W_per_m_K": {"the change of mass alone": 38.0, "the change of the bonds alone": 40.7}, "other_conductivities_W_per_m_K": {"at 200 K": {"pure": 70.5, "with_defects": 53.2}, "at 400 K": {"pure": 30.7, "with_defects": 26.5}, "at 600 K": {"pure": 19.0, "with_defects": 17.3}, "with boundaries that limit free paths to 20 nm, at 300 K": {"pure": 7.19, "with_defects": 6.5}, "with boundaries that limit free paths to 100 nm, at 300 K": {"pure": 16.6, "with_defects": 13.9}, "with boundaries that limit free paths to 1000 nm, at 300 K": {"pure": 31.2, "with_defects": 25.1}}, "below_which_half_of_the_heat_is_carried_by_relaxation_times_at_300_K": {"frequency_THz": {"pure": 1.8}, "free_path_nm": {"pure": 190}}, "mean_scattering_rates_of_phonons_at_300_K_per_ns": {"0.5 THz": {"by_the_defects": 0.0064, "by_their_mass_alone": 0.0051, "by_their_bonds_alone": 0.0012, "in_the_pure_crystal": 2.2}, "1 THz": {"by_the_defects": 0.14, "by_their_mass_alone": 0.1, "by_their_bonds_alone": 0.026, "in_the_pure_crystal": 4.8}, "1.5 THz": {"by_the_defects": 1.7, "by_their_mass_alone": 0.95, "by_their_bonds_alone": 0.29, "in_the_pure_crystal": 9.0}, "2 THz": {"by_the_defects": 23, "by_their_mass_alone": 7.8, "by_their_bonds_alone": 4.1, "in_the_pure_crystal": 30}, "3 THz": {"by_the_defects": 15, "by_their_mass_alone": 5.3, "by_their_bonds_alone": 6.6, "in_the_pure_crystal": 49}, "4 THz": {"by_the_defects": 2.1, "by_their_mass_alone": 2.8, "by_their_bonds_alone": 0.38, "in_the_pure_crystal": 85}}}, "lowest_resonance": "none up to 4.7 THz, below which over 90% of the pure crystal's heat is carried", "the_guest's_neighbours": [{"to": "4 Ga", "distance_Å": 2.59, "stretching_constant_eV_per_Å2": 6.5}], "As's_neighbours_in_the_pure_crystal": [{"to": "4 Ga", "distance_Å": 2.46, "stretching_constant_eV_per_Å2": 5.9}], "principal_stiffnesses_against_moving_that_atom_alone_eV_per_Å2": {"Sb": [11.7, 11.7, 11.7], "As in the pure crystal": [11.4, 11.4, 11.4]}}, "HSE06": {"mean_conductivity_at_300_K_W_per_m_K": {"pure": 46.9, "1e17 per cm³": 46.9, "1e18 per cm³": 46.8, "1e19 per cm³": 45.7, "1e20 per cm³": 38.5, "1e21 per cm³": 22.2}, "defects_per_cm3_that_lower_it_by": {"a tenth": 4.5e+19, "half": 8.3e+20}, "with_1e20_defects_per_cm3": {"fall_at_300_K_percent": 18, "added_thermal_resistivity_at_300_K_m_K_per_kW": 4.7, "conductivity_at_300_K_with_part_of_the_scattering_W_per_m_K": {"the change of mass alone": 41.1, "the change of the bonds alone": 44.5}, "other_conductivities_W_per_m_K": {"at 200 K": {"pure": 76.5, "with_defects": 57.6}, "at 400 K": {"pure": 33.4, "with_defects": 28.8}, "at 600 K": {"pure": 20.8, "with_defects": 18.8}, "with boundaries that limit free paths to 20 nm, at 300 K": {"pure": 7.42, "with_defects": 6.71}, "with boundaries that limit free paths to 100 nm, at 300 K": {"pure": 17.3, "with_defects": 14.5}, "with boundaries that limit free paths to 1000 nm, at 300 K": {"pure": 33.3, "with_defects": 26.7}}, "below_which_half_of_the_heat_is_carried_by_relaxation_times_at_300_K": {"frequency_THz": {"pure": 1.8}, "free_path_nm": {"pure": 220}}, "mean_scattering_rates_of_phonons_at_300_K_per_ns": {"0.5 THz": {"by_the_defects": 0.0059, "by_their_mass_alone": 0.0048, "by_their_bonds_alone": 0.001, "in_the_pure_crystal": 1.9}, "1 THz": {"by_the_defects": 0.13, "by_their_mass_alone": 0.098, "by_their_bonds_alone": 0.022, "in_the_pure_crystal": 4.4}, "1.5 THz": {"by_the_defects": 1.4, "by_their_mass_alone": 0.86, "by_their_bonds_alone": 0.23, "in_the_pure_crystal": 7.9}, "2 THz": {"by_the_defects": 21, "by_their_mass_alone": 7.4, "by_their_bonds_alone": 3.2, "in_the_pure_crystal": 27}, "3 THz": {"by_the_defects": 15, "by_their_mass_alone": 5.5, "by_their_bonds_alone": 5.9, "in_the_pure_crystal": 50}, "4 THz": {"by_the_defects": 1.9, "by_their_mass_alone": 2.5, "by_their_bonds_alone": 0.3, "in_the_pure_crystal": 70}}}, "lowest_resonance": "none up to 4.8 THz, below which over 90% of the pure crystal's heat is carried", "the_guest's_neighbours": [{"to": "4 Ga", "distance_Å": 2.58, "stretching_constant_eV_per_Å2": 6.8}], "As's_neighbours_in_the_pure_crystal": [{"to": "4 Ga", "distance_Å": 2.45, "stretching_constant_eV_per_Å2": 6.1}], "principal_stiffnesses_against_moving_that_atom_alone_eV_per_Å2": {"Sb": [12.1, 12.1, 12.1], "As in the pure crystal": [11.9, 11.9, 11.9]}}, "PBEsol": {"mean_conductivity_at_300_K_W_per_m_K": {"pure": 36.9, "1e17 per cm³": 36.9, "1e18 per cm³": 36.8, "1e19 per cm³": 35.8, "1e20 per cm³": 30.2, "1e21 per cm³": 18.3}, "defects_per_cm3_that_lower_it_by": {"a tenth": 4.2e+19, "half": 9.8e+20}, "with_1e20_defects_per_cm3": {"fall_at_300_K_percent": 18, "added_thermal_resistivity_at_300_K_m_K_per_kW": 6.1, "conductivity_at_300_K_with_part_of_the_scattering_W_per_m_K": {"the change of mass alone": 32.7, "the change of the bonds alone": 34.8}, "other_conductivities_W_per_m_K": {"at 200 K": {"pure": 61.0, "with_defects": 45.7}, "at 400 K": {"pure": 26.2, "with_defects": 22.5}, "at 600 K": {"pure": 16.1, "with_defects": 14.6}, "with boundaries that limit free paths to 20 nm, at 300 K": {"pure": 6.14, "with_defects": 5.56}, "with boundaries that limit free paths to 100 nm, at 300 K": {"pure": 13.6, "with_defects": 11.4}, "with boundaries that limit free paths to 1000 nm, at 300 K": {"pure": 25.8, "with_defects": 20.6}}, "below_which_half_of_the_heat_is_carried_by_relaxation_times_at_300_K": {"frequency_THz": {"pure": 1.6}, "free_path_nm": {"pure": 250}}, "mean_scattering_rates_of_phonons_at_300_K_per_ns": {"0.5 THz": {"by_the_defects": 0.0085, "by_their_mass_alone": 0.0063, "by_their_bonds_alone": 0.0019, "in_the_pure_crystal": 1.9}, "1 THz": {"by_the_defects": 0.22, "by_their_mass_alone": 0.14, "by_their_bonds_alone": 0.045, "in_the_pure_crystal": 5.0}, "1.5 THz": {"by_the_defects": 4.6, "by_their_mass_alone": 1.7, "by_their_bonds_alone": 0.73, "in_the_pure_crystal": 11}, "2 THz": {"by_the_defects": 33, "by_their_mass_alone": 9.7, "by_their_bonds_alone": 11, "in_the_pure_crystal": 44}, "3 THz": {"by_the_defects": 18, "by_their_mass_alone": 5.4, "by_their_bonds_alone": 9.4, "in_the_pure_crystal": 70}, "4 THz": {"by_the_defects": 3.0, "by_their_mass_alone": 3.8, "by_their_bonds_alone": 0.43, "in_the_pure_crystal": 130}}}, "lowest_resonance": "none up to 4.3 THz, below which over 90% of the pure crystal's heat is carried", "the_guest's_neighbours": [{"to": "4 Ga", "distance_Å": 2.59, "stretching_constant_eV_per_Å2": 6.5}], "As's_neighbours_in_the_pure_crystal": [{"to": "4 Ga", "distance_Å": 2.46, "stretching_constant_eV_per_Å2": 5.9}], "principal_stiffnesses_against_moving_that_atom_alone_eV_per_Å2": {"Sb": [10.9, 10.9, 10.9], "As in the pure crystal": [10.9, 10.9, 10.9]}}}, "agreement": "At 300 K, 1e20 of these defects per cm³ lower the mean conductivity by 18% in r²SCAN, 18% in HSE06 and 18% in PBEsol. So the methods roughly agree on the added resistivity, whose largest value is 1.30 times the smallest. Beside that of the As that it replaces, the guest's mean stiffness is 2% higher in r²SCAN, 1% higher in HSE06 and the same in PBEsol. In every method the change of mass alone scatters more than that of the bonds. None of them has a resonance in the range that was searched.", "structure": {"host": {"cell_in_Å": {"r²SCAN": {"a": 5.672}, "HSE06": {"a": 5.667}, "PBEsol": {"a": 5.683}}, "sites_in_r²SCAN": [["Ga", "4a", 0.0, 0.0, 0.0], ["As", "4c", 0.25, 0.25, 0.25]], "starting_structure": "a measured one from the Crystallography Open Database"}, "the_guest's_place_in_r²SCAN_as_fractions_of_the_cell": [0.25, 0.25, 0.25], "nearby_atoms_in_r²SCAN_in_Å_from_the_guest_with_x_along_a_and_y_in_the_plane_of_a_and_b": [["Sb", 0.0, 0.0, 0.0], ["Ga", -1.49, -1.49, -1.5], ["Ga", 1.5, 1.5, -1.5], ["Ga", 1.5, -1.49, 1.49], ["Ga", -1.49, 1.5, 1.49], ["As", 2.86, 2.86, 0.0], ["As", -2.86, -2.86, 0.0], ["As", -2.86, 0.0, -2.87], ["As", 0.0, 2.86, -2.86], ["As", 2.86, 0.0, 2.86], ["As", 0.0, -2.86, 2.86], ["As", 2.86, -2.86, 0.0], ["As", 0.0, -2.86, -2.87], ["As", 2.86, 0.0, -2.86], ["As", -2.86, 2.87, 0.0], ["As", -2.86, 0.0, 2.86], ["As", 0.0, 2.87, 2.86]]}, "notes": {"on all the methods": ["These values are for this defect alone, spread at random, with no clusters or precipitates. The higher concentrations may be far more than the crystal can dissolve.", "Spin–orbit coupling is left out.", "In r²SCAN, the added resistivity at 1e20 per cm³ changes by 0.88% without the finest mesh of wavevectors, by relaxation times, and by 5.4% if the second neighbours' own force constants come from the strain alone.", "The pure crystal's own force constants and scattering rates were calculated once beforehand, in 113 core-hours, which the runs below leave out."]}, "run_times": ["r²SCAN relaxation in VASP, 2 runs (64 to 216 atoms): 296 to 482 s each on 32 vCPUs (AMD EPYC, Intel Xeon).", "r²SCAN relaxation in VASP (64 atoms): 58 s on 16 vCPUs (AMD EPYC).", "r²SCAN force constants in VASP (64 atoms): 748 s on 16 vCPUs (Intel Xeon).", "the change in the force constants, and the supercell's stability, 4 runs: 1 to 2 s each on 4 vCPUs (AMD EPYC, Intel Xeon).", "r²SCAN force constants in VASP, 2 runs (216 atoms): 823 to 1,296 s each on 32 vCPUs (AMD EPYC, Intel Xeon).", "the T-matrix, and the Boltzmann equation in phono3py, 3 runs: 285 to 444 s each on 16 vCPUs (AMD EPYC, Intel Xeon).", "the scattering's phase shifts, for any resonances, 3 runs: 97 to 103 s each on 16 vCPUs (Intel Xeon).", "HSE06 relaxation in VASP (64 atoms): 271 s on 16 vCPUs (AMD EPYC).", "HSE06 force constants in VASP (64 atoms): 804 s on 16 vCPUs (Intel Xeon).", "PBEsol relaxation in VASP (64 atoms): 57 s on 16 vCPUs (AMD EPYC).", "PBEsol force constants in VASP (64 atoms): 361 s on 16 vCPUs (AMD EPYC)."]}